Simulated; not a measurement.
{"formula": "TiAu", "space_group": "Pmma", "property": "phonon spectrum", "method": {"name": "harmonic phonons by finite displacements in r²SCAN", "program": "The DFT code for the forces and phonopy 4.13 for the interpolation, with our own scripts for the force constants and sums", "known_error": "In our tests on crystals that r²SCAN makes magnetic metals, the highest optical frequency at Γ, without any longitudinal shift, was typically 4% from the measured one and at worst 19% (12 crystals), but it gave a stable ferromagnet (hcp Co) a large imaginary mode in two programs."}, "notes": ["The force constants are from frozen waves at 12 distinct wavevectors, on a superlattice that is at least 9 Å across.", "The electrons are smeared by 0.15 eV, which weakens any anomaly that comes from the Fermi surface.", "On a superlattice under 10 Å across the displacements may be off by 5% or more, since it has few of the long waves on which they rest.", "The sums over the modes are given whether or not the crystal survives to each temperature, and leave out anharmonicity, thermal expansion, the electrons' part and the spins' part.", "The k-points can move a metal's low modes far: in our tests a denser mesh raised one by half in one metal, and made a large imaginary one real in another.", "The spectrum is that of this magnetic state, and weak moments that the real metal lacks could hide an instability.", "An instability that the Fermi surface causes between the calculated wavevectors could be missed, as could a weak one to a uniform strain.", "The Debye temperature is that of a Debye spectrum with the same mean frequency, and can lie far from the usual one, which rests on the sound waves.", "The dispersion's lines are in the reciprocal axes of the conventional cell, and run from Γ up to the wave that doubles the primitive cell. A point with * is interpolated, which is least sure for the lowest branches, and can make a real mode imaginary. On a superlattice under 10 Å across, a low mode with * can be off by half or more, as one was in our test of HfVGe.", "Wavevectors q are in the reciprocal axes of the conventional cell.", "The values leave out spin–orbit coupling.", "The remaining notes are on the crystal's structure and ground state.", "r²SCAN can give a metal moments that are too large, or that the real one lacks, and can choose the wrong order."], "values": {"has_imaginary_modes": false, "highest_frequency_cm-1": 234, "optical_frequencies_at_gamma_cm-1": [72, 85, 107, 122, 154, 178, 181, 204, 207], "frequencies_at_zone_boundary_cm-1": {"q = (0, 0, 1/2)": [46, 53, 67, 89, 94, 114, 128, 156, 192, 196, 209, 222], "q = (1/2, 0, 0)": [63, 63, 73, 73, 105, 105, 132, 132, 182, 182, 228, 228], "q = (1/2, 1/2, 1/2)": [73, 73, 96, 96, 96, 96, 143, 143, 207, 207, 226, 226], "q = (0, 1/2, 0)": [75, 77, 107, 111, 117, 118, 178, 180, 192, 219, 223, 224], "q = (0, 1/2, 1/2)": [75, 75, 85, 105, 108, 118, 178, 180, 204, 216, 221, 223], "q = (1/2, 0, 1/2)": [75, 75, 76, 76, 115, 115, 137, 137, 190, 190, 234, 234], "q = (1/2, 1/2, 0)": [80, 80, 96, 96, 108, 108, 179, 179, 210, 210, 234, 234]}, "dispersion_cm-1": {"(ζ, 0, 0)": {"ζ = 0": [0, 0, 0, 72, 85, 107, 122, 154, 178, 181, 204, 207], "ζ = 1/8*": [19, 20, 41, 73, 89, 105, 122, 152, 178, 182, 207, 210], "ζ = 1/4*": [37, 40, 73, 73, 98, 99, 123, 147, 179, 183, 215, 217], "ζ = 3/8*": [52, 58, 70, 84, 99, 104, 126, 140, 180, 183, 223, 225], "ζ = 1/2": [63, 63, 73, 73, 105, 105, 132, 132, 182, 182, 228, 228]}, "(0, ζ, 0)": {"ζ = 0": [0, 0, 0, 72, 85, 107, 122, 154, 178, 181, 204, 207], "ζ = 1/8*": [31, 31, 50, 74, 92, 108, 153, 164, 176, 182, 207, 208], "ζ = 1/4": [57, 58, 85, 85, 106, 108, 175, 181, 191, 191, 209, 215], "ζ = 3/8*": [71, 73, 102, 107, 108, 115, 176, 181, 197, 214, 215, 222], "ζ = 1/2": [75, 77, 107, 111, 117, 118, 178, 180, 192, 219, 223, 224]}, "(0, 0, ζ)": {"ζ = 0": [0, 0, 0, 72, 85, 107, 122, 154, 178, 181, 204, 207], "ζ = 1/8*": [17, 18, 37, 72, 86, 109, 123, 154, 179, 185, 206, 207], "ζ = 1/4*": [32, 34, 68, 72, 87, 112, 125, 155, 183, 194, 203, 213], "ζ = 3/8*": [42, 47, 70, 87, 89, 114, 127, 156, 188, 199, 204, 220], "ζ = 1/2": [46, 53, 67, 89, 94, 114, 128, 156, 192, 196, 209, 222]}}, "density_of_states": {"bin_width_cm-1": 20, "percent_of_modes": [0, 1, 3, 19, 10, 17, 1, 3, 11, 11, 12, 11]}, "mean_frequency_cm-1": 140, "mean_frequency_by_element_cm-1": {"Ti": 187, "Au": 93}, "debye_temperature_of_the_mean_frequency_K": 269, "widest_gap_cm-1": 0, "zero_point_energy_meV_per_atom": 26.1, "vibrational_free_energy_meV_per_atom": {"50 K": 25, "100 K": 20, "200 K": -2, "298 K": -36, "600 K": -184, "1000 K": -440}, "vibrational_entropy_J_per_K_mol_atoms": {"50 K": 4.8, "100 K": 14.2, "200 K": 28.5, "298 K": 37.8, "600 K": 54.8, "1000 K": 67.5}, "isochoric_heat_capacity_J_per_K_mol_atoms": {"50 K": 9.3, "100 K": 17.7, "200 K": 22.7, "298 K": 23.9, "600 K": 24.7, "1000 K": 24.8}, "isochoric_specific_heat_at_298_K_J_per_g_K": 0.195, "mean_on_site_force_constant_N_per_m": {"Ti": 103, "Au": 113}, "rms_displacement_along_one_axis_at_298_K_Å": {"Ti": 0.08, "Au": 0.077}, "rms_displacement_along_one_axis_at_0_K_Å": {"Ti": 0.045, "Au": 0.032}, "rms_displacement_by_axis_at_298_K_Å": {"Ti": {"a": 0.08, "b": 0.084, "c": 0.076}, "Au": {"a": 0.074, "b": 0.082, "c": 0.076}}}, "structure": {"cell": {"a": 4.604, "b": 2.975, "c": 4.924}, "sites": [["Ti", "2e", 0.25, 0, 0.1806], ["Au", "2f", 0.25, 0.5, 0.6762]], "relaxed_in": "r²SCAN", "starting_structure": "a calculated one from the Materials Project"}, "ground_state": {"method": "r²SCAN", "program": "dft", "energy_above_hull_meV_per_atom": 0, "magnetic_order": "antiferromagnetic"}, "notes_on_the_results": {"notes": ["The zone's boundary is listed only where a wave doubles the cell. The softest mode there has 85% of its kinetic energy on Au and 15% on Ti, and moves the atoms mostly along a. Au moves furthest.", "The spectrum has no gap wider than 6 cm⁻¹.", "The forces are those of its calculated antiferromagnetic order at 0 K."]}, "run_times": {"this_property": ["r²SCAN single point, 22 runs (spin-polarised): from 19 s (8 atoms, 1,152 k-points) to 11 min (16 atoms, 576 k-points) on 16 vCPUs, summing to 77 min.", "r²SCAN single point, 8 runs (32 atoms, 288 k-points, spin-polarised): 5.1 to 10 min each on 32 vCPUs, summing to 59 min.", "phonopy, phonon spectrum and thermal properties from given force constants (4 atoms): 1 s on 4 vCPUs (Intel Xeon).", "phonopy, phonon density of states from given force constants (4 atoms): 2 s on 4 vCPUs (Intel Xeon).", "phonopy, phonon dispersion from given force constants (4 atoms): 3 s on 4 vCPUs (Intel Xeon).", "Together these used 52 vCPU-hours."]}}